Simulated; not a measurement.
{"property": "how strain changes a hop's barrier", "host": "4H-SiC", "formula": "SiC", "defect": "an interstitial Hf", "symbol": "Hf_i", "method": "Plane-wave PAW DFT, in a supercell of 160 sites with one k-point away from Γ, Gaussian smearing of 0.01 eV and no symmetry, at 0 K and without vibrations, dispersion or spin–orbit coupling. The starts are the lowest form and the highest saddle of the lowest path for long-range travel that a search with elastic bands had found in r²SCAN, without strain and with an older build. r²SCAN relaxed the atoms to 0.005 eV/Å without strain, and to 0.01 at each strain of the series. The saddle, to twice those forces, came from a minimum-mode search that tested its curvature and order once but not its ends, and was mostly followed by relaxations across that mode and our own Newton steps along it. HSE06 and PBEsol each moved the atoms again, without strain. Each method has its own lattice and elastic constants, and its cutoff's middle is 450 eV in r²SCAN, 390 eV in HSE06 and 390 eV in PBEsol. Each relaxed cell was searched for lower electronic states. A strained one starts from the unstrained structure and magnetic order, so another form may come lower under strain. Dipoles come from the stress less the perfect supercell's, averaged over the defect's own symmetry. Charged formation energies have Kumagai and Oba's correction, with r²SCAN's static permittivity and its slope in the strain. Their dipoles take the band edge's own slope, in place of the program's estimated offset. A barrier is a plain difference of energies.", "known_error": "This kind missed its check against measurements. The main methods missed five measured migration volumes, all small, by 93% of their mean size on average. Only one was in a host with a gap, germanium, where r²SCAN has the right sign but over twice the size. No saddle's anisotropy was checked. A migration volume can depend on the supercell's size, mostly in oxides and Ge. In r²SCAN a larger supercell changed 13 of 77 migration volumes by over 10% and 0.5 Å³, with a median of 19% among those. Ten of them were among the 32 in oxides, and two among the five in Ge.", "definitions": "Strain and stress are positive in tension. The conventional cell's a lies along x and its b in the plane of x and y, and tensors are listed as xx, yy, zz, yz, xz and xy. The elastic dipole is minus the formation energy's slope in the strain, with the atoms' chemical potentials fixed. The relaxation volume is that energy's slope in the pressure, where 1 Å³ is 6.24 meV/GPa. It's the crystal's change of volume at a fixed number of sites. An atom's listed neighbours are only its nearest, and may leave out bonds that are over about a tenth longer. A charged defect's values depend on where its electrons go, and have the Fermi level tied to the valence band's top unless they name the conduction band. Where a strain splits either edge, dipoles and slopes take its mean. The barrier is the saddle's energy over the lowest form's, which needn't lie beside it, and leaves out the defect's formation. The migration dipole is the saddle's less the mean over the lowest form's orientations, and a positive migration volume means that pressure raises the barrier. Under biaxial strain the crystal is a film on the named plane with a free face, and under uniaxial stress a bar along the named direction with free sides, both by linear elasticity. Slopes are for the printed orientation under each equivalent plane or direction. The series takes at each sign the one that lowers the energy most, as if the defect could turn, and does so for the form and the saddle separately, so it gives the easiest copy of this hop, which needn't be enough for long-range travel. The barrier's slopes hold only while a strain splits the lowest form's orientations by less than kT.", "notes": ["In its lowest form the added Hf has taken a site of Si, and the atom between the sites is the Si that it ousted.", "Another form lay within 0.15 eV of the lowest, and could fall below it under strain.", "This charge needn't be the stable one at a given Fermi level.", "Without strain, one such path runs only within one plane, or any equivalent one, and the search found none as low that spreads further."], "host_crystal": {"space_group": "P6_3mc", "a_b_c_Å": {"r²SCAN": [3.078, 3.078, 10.077], "HSE06": [3.073, 3.073, 10.056], "PBEsol": [3.078, 3.078, 10.075]}, "volume_per_atom_Å3": {"r²SCAN": 10.33, "HSE06": 10.28, "PBEsol": 10.33}, "bulk_modulus_GPa": {"r²SCAN": 227, "HSE06": 233, "PBEsol": 222}, "elastic_constants_in_r²SCAN_GPa": {"C11": 524, "C12": 108, "C13": 51, "C33": 573, "C44": 172, "C66": 208}, "band_gap_eV": {"r²SCAN": 2.61, "HSE06": 3.15, "PBEsol": 2.12}, "gap_under_pressure_meV_per_GPa": {"r²SCAN": 2.2, "HSE06": 2.4, "PBEsol": 1.1}}, "lowest_form": {"charge": 4, "net_spin_μB": 0, "structure_in_r²SCAN": {"point_group_within_0.1_Å": "m", "in_words": "One Hf has 3 C at 2.03 to 2.17 Å, 2 C at 2.38 to 2.48 Å and 4 Si at 2.62 to 2.81 Å, and lies 0.60 Å from a site of Si, which in the perfect crystal has 4 neighbours at a mean 1.89 Å. One Si lies between the sites, with 4 C at 1.81 to 1.84 Å and 5 Si at 2.39 to 2.41 Å. The host's other largest moves are C by 0.32 Å and C by 0.32 Å.", "nearest_atoms_Å": ["Hf 0.82 0.47 -0.91", "Si -0.82 -0.47 0.91", "C 0.64 0.37 1.56", "C -1.06 -0.61 -0.90", "C -2.32 0.38 1.54", "C -0.83 -2.20 1.54", "C 0.74 2.50 -1.02", "C 2.53 -0.61 -1.02", "C 0.72 0.42 -3.29", "Si -0.82 1.45 2.32", "Si 0.85 -1.44 2.32", "Si -2.51 -1.45 2.32", "Si -0.88 -2.46 -0.44", "Si -2.57 0.47 -0.44", "Si 0.72 2.35 -2.88", "Si 2.40 -0.55 -2.88", "Si -0.91 -0.53 -2.89"]}, "Bader_charges_and_volumes_in_r²SCAN": "Hf +2.09 e and 11.3 Å³; Si +3.01 e and 3.2 Å³; the perfect host's C -2.89 e and 16.4 Å³; the perfect host's Si +2.89 e and 4.2 Å³", "elastic_dipole_eV": {"r²SCAN": [41.1, 39.4, 2.4, -0.6, -1.0, 1.4], "HSE06": [40.7, 39.0, 2.6, -0.6, -1.0, 1.4], "PBEsol": [40.2, 38.3, 1.7, -0.3, -0.5, 1.6]}, "relaxation_volume_Å3": {"r²SCAN": 19.4, "HSE06": 18.8, "PBEsol": 19.2}, "relaxation_volume_with_the_Fermi_level_at_the_conduction_band_Å3": {"r²SCAN": 20.9, "HSE06": 20.3, "PBEsol": 19.9}}, "saddle": {"charge": 4, "net_spin_μB": 0, "structure_in_r²SCAN": {"point_group_within_0.1_Å": "1", "in_words": "One Hf lies between the sites, with 3 C at 1.95 to 2.16 Å, 3 Si at 2.38 to 2.46 Å, 2 C at 2.56 to 2.66 Å and 1 Si at 2.72 Å. One Si lies between the sites, with 4 C at 1.80 to 1.99 Å, 2 Si at 2.37 to 2.41 Å and 1 Hf at 2.45 Å. A site of Si, which in the perfect crystal has 4 neighbours at a mean 1.89 Å, is empty, with 2 C at 1.84 to 1.97 Å, 1 C at 2.13 Å and 1 C at 2.40 Å from its middle. The host's other largest moves are C by 0.52 Å, Si by 0.43 Å, C by 0.34 Å and Si by 0.32 Å.", "nearest_atoms_Å": ["Si 0.43 0.02 -1.12", "Hf -0.78 -0.08 1.01", "C 1.92 -0.87 -0.62", "C 0.30 1.78 -0.55", "C 0.36 0.05 -3.00", "C 0.46 0.11 2.50", "C -1.30 -0.92 -0.82", "C -2.71 0.10 1.97", "Si 2.06 -0.94 -2.54", "Si -1.18 1.15 3.01", "Si 0.33 1.98 -2.52", "Si -2.97 0.09 -0.10", "C -1.14 -2.45 1.92", "Si 0.45 -1.74 2.79"]}, "Bader_charges_and_volumes_in_r²SCAN": "Hf +1.92 e and 10.8 Å³; Si +2.85 e and 4.0 Å³", "elastic_dipole_eV": {"r²SCAN": [29.5, 23.4, 36.6, 10.4, 7.2, -3.6], "HSE06": [28.5, 22.5, 36.8, 10.2, 7.5, -3.7], "PBEsol": [28.6, 22.8, 33.7, 9.8, 6.7, -3.5]}, "relaxation_volume_Å3": {"r²SCAN": 21.1, "HSE06": 20.2, "PBEsol": 20.5}, "relaxation_volume_with_the_Fermi_level_at_the_conduction_band_Å3": {"r²SCAN": 22.5, "HSE06": 21.7, "PBEsol": 21.2}}, "hop": {"largest_moves_between_its_ends": "Hf by (-0.4, -1.3, 0.4) Å", "barrier_eV": {"r²SCAN": 2.38, "HSE06": 2.42, "PBEsol": 2.14}, "migration_dipole_eV": {"r²SCAN": [-10.7, -16.9, 34.2, 10.4, 7.2, -3.6], "HSE06": [-11.4, -17.3, 34.3, 10.2, 7.5, -3.7], "PBEsol": [-10.6, -16.4, 32.0, 9.8, 6.7, -3.5]}, "migration_volume_Å3": {"r²SCAN": 1.7, "HSE06": 1.4, "PBEsol": 1.3}, "slopes_of_the_barrier": {"meV_per_%_of_biaxial_strain": {"(0 0 1)": {"r²SCAN": 337, "HSE06": 355, "PBEsol": 338}}, "meV_per_%_of_strain_under_uniaxial_stress": {"[1 0 0]": {"r²SCAN": 98, "HSE06": 105, "PBEsol": 97}, "[1 1 0]": {"r²SCAN": 191, "HSE06": 197, "PBEsol": 186}, "[0 1 0]": {"r²SCAN": 115, "HSE06": 120, "PBEsol": 113}}}, "classical_rates_with_an_assumed_prefactor_of_1e13_per_s": {"at_400_°C": {"log10_of_hops_per_s": {"r²SCAN": -4.8, "HSE06": -5.1, "PBEsol": -3.1}, "factor_at_1_GPa_of_pressure": {"r²SCAN": 0.83, "HSE06": 0.86, "PBEsol": 0.87}, "range_of_the_methods_in_decades": 2.0}, "at_1000_°C": {"log10_of_hops_per_s": {"r²SCAN": 3.6, "HSE06": 3.4, "PBEsol": 4.5}, "factor_at_1_GPa_of_pressure": {"r²SCAN": 0.91, "HSE06": 0.92, "PBEsol": 0.93}, "range_of_the_methods_in_decades": 1.1}}}, "agreement_of_the_methods": "Each of the defect's volumes and slopes has 3 methods. Of the 9 that aren't close to zero, they agree on every sign, and their range is a median 5% of the largest size.", "series_in_r²SCAN": {"hydrostatic_pressure": {"volume_change_%": [-1.5, 0.0, 1.5], "pressure_GPa": [3.51, 0.0, -3.3], "lowest_form": {"mean_distance_from_Hf_to_its_3_nearest_C_Å": [2.071, 2.078, 2.086]}, "saddle": {"mean_distance_from_Hf_to_its_3_nearest_C_Å": [2.057, 2.063, 2.07]}, "barrier_eV": [2.416, 2.381, 2.344]}, "biaxial_strain_on_(0 0 1)": {"strain_%": [-2.0, -1.0, 0.0, 1.0, 2.0], "stress_GPa": [-13.58, -6.51, 0.0, 5.98, 11.45], "volume_change_per_unit_strain": 1.82, "lowest_form": {"mean_distance_from_Hf_to_its_3_nearest_C_Å": [2.051, 2.064, 2.078, 2.094, 2.109]}, "saddle": {"mean_distance_from_Hf_to_its_3_nearest_C_Å": [2.057, 2.06, 2.063, 2.066, 2.069]}, "barrier_eV": [1.657, 2.031, 2.381, 2.703, 2.996]}, "uniaxial_stress_along_[1 0 0]_unless_another_is_named": {"strain_%": [-1.0, 0.0, 1.0], "stress_GPa": [-5.12, 0.0, 4.86], "volume_change_per_unit_strain": 0.73, "lowest_form": {"direction": ["[0 1 0]", null, "[1 0 0]"], "mean_distance_from_Hf_to_its_3_nearest_C_Å": [2.073, 2.078, 2.085]}, "saddle": {"direction": ["[1 1 0]", null, "[1 0 0]"], "mean_distance_from_Hf_to_its_3_nearest_C_Å": [2.063, 2.063, 2.064]}, "barrier_eV": [2.21, 2.381, 2.485]}}, "run_times": ["r²SCAN relaxation and search for lower states of the perfect supercell, in the DFT code (160 atoms): 68 s on 8 vCPUs (AMD EPYC).", "r²SCAN relaxation and search for lower states, in the DFT code (161 atoms): 253 s on 8 vCPUs (Intel Xeon).", "r²SCAN relaxations and searches for lower states under strain of the perfect supercell, in the DFT code, 5 runs (160 atoms): 83 to 167 s each on 8 vCPUs (AMD EPYC).", "r²SCAN relaxations and searches for lower states under strain, in the DFT code (161 atoms): 667 s on 8 vCPUs (AMD EPYC).", "r²SCAN saddle search and search for lower states, in the DFT code (161 atoms): 330 s on 8 vCPUs (AMD EPYC).", "r²SCAN saddle searches and searches for lower states under strain, in the DFT code (161 atoms): 1,149 s on 8 vCPUs (Intel Xeon).", "HSE06 relaxation and search for lower states of the perfect supercell, in the DFT code (160 atoms): 23 s on one H100.", "HSE06 relaxation and search for lower states, in the DFT code (161 atoms): 18 s on one H200.", "HSE06 saddle search and search for lower states, in the DFT code (161 atoms): 35 s on one H200.", "PBEsol relaxation and search for lower states of the perfect supercell, in the DFT code (160 atoms): 33 s on 8 vCPUs (AMD EPYC).", "PBEsol relaxation and search for lower states, in the DFT code (161 atoms): 78 s on 8 vCPUs (Intel Xeon).", "PBEsol saddle search and search for lower states, in the DFT code (161 atoms): 65 s on 8 vCPUs (Intel Xeon)."]}